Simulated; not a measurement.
{"subject": "A step of wet etching: the Si–N bond of Si(NH₂)₃–N(CH₃)SiH₃, attacked in water by H₃O⁺ (hydrolysis), with 3 further water molecules", "context": "The cluster is a free molecule that stands for one site of SiCN, with no lattice to hold it. The etchant is met in acid baths. Clusters and etchants are crossed systematically, so this needn't be a workable etch, and one step's rate isn't a film's etch rate.", "cluster_smiles": "C[N:2]([SiH3])[Si:1](N)(N)N", "etchant_smiles": "[OH3+:3]", "numbered_atoms": "1 is the centre, 2 leaves it, and 3 or an atom like it attacks. Protons on N, O, S and halogens are free to move, so the names are of the starting forms.", "total_charge": 1, "method": {"search": "A learned potential (OrbMol-v2), with a correction for the solvent that we fitted to DFT, searched at random for the complexes, intermediates and saddles, with protons passing directly or by way of the other molecules. It kept only paths on which the named etchant breaks the named bond, though a water may bind the centre too, and which leave the cluster's other bonds whole. So an attack by another of the molecules, on another bond or on a capping group may be faster. Most of that search ran on a quicker network that we taught to copy the potential, which then refined the lowest. All structures are closed shells, so no path by way of radicals, or of the solid's own electrons and holes, was searched.", "structures_and_vibrations": "B3LYP-D4 in PySCF, in a C-PCM continuum of water with SMD's radii (but at least 2 Å for metals), then converged the lowest candidates, followed each saddle downhill to both its ends by relaxations in short steps, and gave the vibrations, by differences of its forces. Its basis is def2-SVP on H to F, and def2-TZVP on heavier atoms without the main groups' f functions, with diffuse functions on N, chalcogens and halogens. Every structure, vibration and energy here is from DFT or beyond. ", "energies": "Final energies are single points by PySCF, in the def2-TZVPD basis with density fitting, in SMD's continuum of water at 25 °C, with SMD18's radii for Br and I and at least 2 Å for each metal. Elements past Kr have def2's scalar-relativistic core potentials, and there is no other relativity, no spin–orbit coupling and no counterpoise correction. The second continuum is C-PCM, with 1.2 times the van der Waals radii (1.32 Å for H, and at least 2.4 Å for metals) and no surface tensions. The values in a vacuum are on the same structures. There most ions with two or more negative charges don't bind their last electrons, which only the basis holds in. CCSD(T) is a composite estimate of its basis limit in a vacuum, with ωB97M-V's solvation energy added: Hartree–Fock in quadruple zeta, MP2's correlation extrapolated from triple and quadruple zeta (both by PySCF), and Psi4's DLPNO-CCSD(T) less its local MP2 in triple zeta, with its normal cut-offs, but for a tight one on pairs and looser ones on triples. The bases are jun-cc-pV(n+d)Z for H, B to F and Al to Cl, cc-pwCVnZ for the d block, and aug-cc-pwCVnZ less its highest diffuse shell for the heavier p block, with core potentials from Cu on. The d block's outer cores and the heavier p block's d shells are correlated, and other cores are frozen. On 14 small reactions of ours, the local approximation was 0.014 eV (0.6% of their mean size) from canonical CCSD(T) on average, and at most 0.04 eV (3%), and bound every complex a little too weakly.", "charges_and_bond_orders": "Charges, Wiberg's bond orders (both in intrinsic atomic orbitals) and frontier levels are ωB97M-V's in SMD. Atoms are numbered by their lines in that point's own structure, and angles are in degrees.", "free_energies": "A free energy adds to each method's energy the zero-point and thermal terms of a rigid rotor and harmonic oscillator, with Grimme's free-rotor entropy for soft modes, at 1 mol/L. Each state is the lowest arrangement that was found for it, with no symmetry number or entropy of conformers, so values are for one bond. Changes of conformer and of hydrogen bonds, the moves of protons away from an intermediate's centre or within the reactants' and products' complexes, and a metal's uptake of water are all taken to be fast.", "barriers_and_rates": "The barrier is the largest rise in free energy along the path, from the separate reactants, their complex, or any intermediate that is reached before that rise's top. B3LYP-D4, with estimated thermal terms, judges which minima off the path are so reached. But where such a minimum seemed deep enough to raise the barrier, and its way in lay within about 30 kJ/mol of that top, ωB97M-V at 25 °C settles it for all methods. Every method's barrier is along the path that is lowest by ωB97M-V, which needn't be its own lowest. Rates are Eyring's, with no tunnelling or recrossing. The continuum is that of pure water at 25 °C at every temperature, which is a rough stand-in for a hot or concentrated bath, and its own entropy is counted in the energy. Bringing molecules together costs a gas's entropy here, so a barrier from the separate reactants probably grows too fast with temperature, by roughly 15 kJ/mol in 100 K, and these rates give no reliable activation energy."}, "known_errors": "These calculations missed their check against measurements, in every method. On 31 measured rates of molecules in water, ωB97M-V's barriers are 13 kJ/mol (17%) off on average, which is over a hundredfold in rate. It orders 49 of 53 clearly different pairs of molecules' rates rightly, but its differences are about as far off as the measured ones are large. Against 19 etch rates of Si, Ge and their compounds, each taken as one site's barrier, it's 27 kJ/mol (30%) off, and orders only 16 of 21 clear pairs rightly, so it doesn't predict selectivities. Its 22 activation energies are 30 kJ/mol (51%) too low on average. No molecule tested an oxidation, fluoride's attack on Si, or any bond of Si or Ge but Si–O, and nothing tested HfO₂, ZrO₂, a low-k film or any III–V compound but AlN. For Si–N bonds, ωB97M-V's barriers are 38 kJ/mol (40%) too low on average against six etch rates of silicon nitride, and they wrongly make it faster than silica in dilute HF. Water's own path also runs in such a bath, so a barrier above water's doesn't mean that this etchant slows the step. In our own tests, three new searches in place of the one, with an earlier and less thorough way of following them up, moved 102 barriers by 4 kJ/mol (6%) on average, 13 of them by over 10, and by at most 26. Converging and vibrating the structures again in a triple-zeta basis on every atom moved 21 smaller cases' barriers by 1.2 kJ/mol (1.4%) on average, and by at most 4. The forces leave out the grid's response. Adding it, on a finer grid, moved 34 structures' free energies by 0.3 kJ/mol on average (0.4% of a typical barrier), and by at most 3.", "separate_reactants": {"about": "The zero of every level is the cluster alone at 1 mol/L, and the etchant together with its waters at 1 mol/L, each in the continuum.", "cluster": {"centre": "Si4", "centre's_charge": 1.73, "centre's_neighbours": [{"atoms": "Si4–N2", "group": "N(C)(Si), which leaves", "length_ang": 1.738, "bond_order": 0.72, "charge": -1.03, "hydrogen_bonds_accepted": 0}, {"atoms": "Si4–N5", "group": "NH₂", "length_ang": 1.719, "bond_order": 0.81, "charge": -1.05, "hydrogen_bonds_accepted": 0, "angle_from_the_leaving_atom": 106}, {"atoms": "Si4–N6", "group": "NH₂", "length_ang": 1.72, "bond_order": 0.81, "charge": -1.06, "hydrogen_bonds_accepted": 0, "angle_from_the_leaving_atom": 119}, {"atoms": "Si4–N7", "group": "NH₂", "length_ang": 1.724, "bond_order": 0.79, "charge": -1.05, "hydrogen_bonds_accepted": 0, "angle_from_the_leaving_atom": 103}], "highest_filled_eV": -8.872, "lowest_empty_eV": 0.859}, "etchant_with_its_waters": {"molecules": "H₃O⁺ + 3 H₂O", "highest_filled_eV": -12.24, "imaginary_modes_counted_as_real_per_cm": ["30i"]}}, "mechanism": "associative: the centre takes a new group, and the bond breaks afterwards", "lowest_path_found": [{"point": "the reactants' complex", "molecules": "Si₂CH₁₃N₄⁺ + 4 H₂O", "free_energy_at_25_C_kJ_per_mol": {"ωB97M-V": -25.7, "PBE0-D3(BJ)": -33.4, "r²SCAN-D4": -29.1, "LC-ωPBE-D3(BJ)": -28.6, "ωB97M-V in C-PCM": -29.9}, "energy_without_thermal_terms_by_ωB97M-V_kJ_per_mol": -92.3, "centre": "Si4", "centre's_charge": 1.77, "centre's_neighbours": [{"atoms": "Si4–N2", "group": "N(C)(Si), which leaves", "length_ang": 1.705, "bond_order": 0.81, "charge": -1.02, "hydrogen_bonds_accepted": 0}, {"atoms": "Si4–N5", "group": "NH₂", "length_ang": 1.711, "bond_order": 0.83, "charge": -1.01, "hydrogen_bonds_accepted": 1, "angle_from_the_leaving_atom": 118}, {"atoms": "Si4–N6", "group": "NH₂", "length_ang": 1.686, "bond_order": 0.89, "charge": -1.04, "hydrogen_bonds_accepted": 0, "angle_from_the_leaving_atom": 111}, {"atoms": "Si4–N7", "group": "NH₃", "length_ang": 1.84, "bond_order": 0.54, "charge": -0.8, "hydrogen_bonds_accepted": 0, "angle_from_the_leaving_atom": 105}]}, {"point": "saddle 1", "what": "Between the two ends of its descents, Si4–O10 forms.", "unstable_mode_per_cm": "89i", "that_mode_mostly_changes": ["Si4–O10"], "free_energy_at_25_C_kJ_per_mol": {"ωB97M-V": -7.6, "PBE0-D3(BJ)": -7.8, "r²SCAN-D4": -8.6, "LC-ωPBE-D3(BJ)": -7.4, "ωB97M-V in C-PCM": -11.2}, "energy_without_thermal_terms_by_ωB97M-V_kJ_per_mol": -85.9, "centre": "Si4", "centre's_charge": 1.72, "centre's_neighbours": [{"atoms": "Si4–N2", "group": "N(C)(Si), which leaves", "length_ang": 1.716, "bond_order": 0.77, "charge": -1.02, "hydrogen_bonds_accepted": 0}, {"atoms": "Si4–N5", "group": "NH₂", "length_ang": 1.696, "bond_order": 0.86, "charge": -1.02, "hydrogen_bonds_accepted": 0, "angle_from_the_leaving_atom": 115}, {"atoms": "Si4–N6", "group": "NH₂", "length_ang": 1.731, "bond_order": 0.79, "charge": -0.99, "hydrogen_bonds_accepted": 1, "angle_from_the_leaving_atom": 116}, {"atoms": "Si4–N7", "group": "NH₃", "length_ang": 1.891, "bond_order": 0.52, "charge": -0.77, "hydrogen_bonds_accepted": 0, "angle_from_the_leaving_atom": 103}, {"atoms": "Si4–O10", "group": "OH₂", "length_ang": 2.385, "bond_order": 0.17, "charge": -0.75, "hydrogen_bonds_accepted": 0, "angle_from_the_leaving_atom": 87}]}, {"point": "intermediate 1", "what": "an adduct", "molecules": "Si₂CH₁₅N₄O⁺ + 3 H₂O", "free_energy_at_25_C_kJ_per_mol": {"ωB97M-V": -22.1, "PBE0-D3(BJ)": -23.9, "r²SCAN-D4": -25.2, "LC-ωPBE-D3(BJ)": -25.2, "ωB97M-V in C-PCM": -24.3}, "energy_without_thermal_terms_by_ωB97M-V_kJ_per_mol": -100.1, "centre": "Si4", "centre's_charge": 1.71, "centre's_neighbours": [{"atoms": "Si4–N2", "group": "N(C)(Si), which leaves", "length_ang": 1.744, "bond_order": 0.71, "charge": -1.03, "hydrogen_bonds_accepted": 0}, {"atoms": "Si4–N5", "group": "NH₂", "length_ang": 1.743, "bond_order": 0.77, "charge": -1.0, "hydrogen_bonds_accepted": 1, "angle_from_the_leaving_atom": 118}, {"atoms": "Si4–N6", "group": "NH₃", "length_ang": 1.991, "bond_order": 0.43, "charge": -0.76, "hydrogen_bonds_accepted": 0, "angle_from_the_leaving_atom": 94}, {"atoms": "Si4–N7", "group": "NH₂", "length_ang": 1.711, "bond_order": 0.84, "charge": -1.03, "hydrogen_bonds_accepted": 0, "angle_from_the_leaving_atom": 118}, {"atoms": "Si4–O8", "group": "OH₂", "length_ang": 1.919, "bond_order": 0.39, "charge": -0.71, "hydrogen_bonds_accepted": 0, "angle_from_the_leaving_atom": 92}]}, {"point": "saddle 2", "what": "Between the two ends of its descents, H29 moves from O11 to O10.", "unstable_mode_per_cm": "389i", "that_mode_mostly_changes": ["O11–H29", "O10–H29"], "free_energy_at_25_C_kJ_per_mol": {"ωB97M-V": 4.1, "PBE0-D3(BJ)": -4.3, "r²SCAN-D4": -11.0, "LC-ωPBE-D3(BJ)": -1.7, "ωB97M-V in C-PCM": 7.9}, "energy_without_thermal_terms_by_ωB97M-V_kJ_per_mol": -78.8, "centre": "Si4", "centre's_charge": 1.7, "centre's_neighbours": [{"atoms": "Si4–N2", "group": "N(C)(Si), which leaves", "length_ang": 1.779, "bond_order": 0.67, "charge": -1.01, "hydrogen_bonds_accepted": 1}, {"atoms": "Si4–N5", "group": "NH₃", "length_ang": 2.067, "bond_order": 0.38, "charge": -0.76, "hydrogen_bonds_accepted": 0, "angle_from_the_leaving_atom": 90}, {"atoms": "Si4–N6", "group": "NH₂", "length_ang": 1.717, "bond_order": 0.83, "charge": -1.02, "hydrogen_bonds_accepted": 0, "angle_from_the_leaving_atom": 114}, {"atoms": "Si4–N7", "group": "NH₂", "length_ang": 1.748, "bond_order": 0.77, "charge": -0.99, "hydrogen_bonds_accepted": 1, "angle_from_the_leaving_atom": 116}, {"atoms": "Si4–O11", "group": "OH", "length_ang": 1.816, "bond_order": 0.5, "charge": -0.8, "hydrogen_bonds_accepted": 1, "angle_from_the_leaving_atom": 97}], "other_changing_bonds": [{"atoms": "O10–H29", "length_ang": 1.147, "bond_order": 0.48}, {"atoms": "O11–H29", "length_ang": 1.287, "bond_order": 0.35}]}, {"point": "intermediate 2", "what": "an adduct", "molecules": "Si₂CH₁₄N₄O + H₃O⁺ + 2 H₂O", "free_energy_at_25_C_kJ_per_mol": {"ωB97M-V": -3.7, "PBE0-D3(BJ)": -11.2, "r²SCAN-D4": -15.2, "LC-ωPBE-D3(BJ)": -8.8, "ωB97M-V in C-PCM": -0.4}, "energy_without_thermal_terms_by_ωB97M-V_kJ_per_mol": -80.7, "centre": "Si4", "centre's_charge": 1.71, "centre's_neighbours": [{"atoms": "Si4–N2", "group": "N(C)(Si), which leaves", "length_ang": 1.758, "bond_order": 0.69, "charge": -1.02, "hydrogen_bonds_accepted": 0}, {"atoms": "Si4–N5", "group": "NH₃", "length_ang": 2.07, "bond_order": 0.38, "charge": -0.76, "hydrogen_bonds_accepted": 0, "angle_from_the_leaving_atom": 90}, {"atoms": "Si4–N6", "group": "NH₂", "length_ang": 1.721, "bond_order": 0.83, "charge": -1.03, "hydrogen_bonds_accepted": 0, "angle_from_the_leaving_atom": 119}, {"atoms": "Si4–N7", "group": "NH₂", "length_ang": 1.756, "bond_order": 0.75, "charge": -0.99, "hydrogen_bonds_accepted": 1, "angle_from_the_leaving_atom": 114}, {"atoms": "Si4–O11", "group": "OH", "length_ang": 1.809, "bond_order": 0.51, "charge": -0.82, "hydrogen_bonds_accepted": 1, "angle_from_the_leaving_atom": 96}]}, {"point": "saddle 3", "what": "Between the two ends of its descents, H24 moves from O8 to N7 and H30 moves from O10 to O8.", "unstable_mode_per_cm": "688i", "that_mode_mostly_changes": ["O10–H30", "O8–H30"], "free_energy_at_25_C_kJ_per_mol": {"ωB97M-V": 3.9, "PBE0-D3(BJ)": -7.0, "r²SCAN-D4": -13.1, "LC-ωPBE-D3(BJ)": -2.7, "ωB97M-V in C-PCM": 7.4}, "energy_without_thermal_terms_by_ωB97M-V_kJ_per_mol": -68.6, "centre": "Si4", "centre's_charge": 1.71, "centre's_neighbours": [{"atoms": "Si4–N2", "group": "N(C)(Si), which leaves", "length_ang": 1.757, "bond_order": 0.7, "charge": -1.02, "hydrogen_bonds_accepted": 0}, {"atoms": "Si4–N5", "group": "NH₃", "length_ang": 2.11, "bond_order": 0.35, "charge": -0.77, "hydrogen_bonds_accepted": 0, "angle_from_the_leaving_atom": 89}, {"atoms": "Si4–N6", "group": "NH₂", "length_ang": 1.721, "bond_order": 0.84, "charge": -1.03, "hydrogen_bonds_accepted": 0, "angle_from_the_leaving_atom": 121}, {"atoms": "Si4–N7", "group": "NH₂", "length_ang": 1.782, "bond_order": 0.69, "charge": -0.95, "hydrogen_bonds_accepted": 1, "angle_from_the_leaving_atom": 112}, {"atoms": "Si4–O11", "group": "OH", "length_ang": 1.768, "bond_order": 0.56, "charge": -0.88, "hydrogen_bonds_accepted": 1, "angle_from_the_leaving_atom": 98}], "other_changing_bonds": [{"atoms": "N7–H24", "length_ang": 1.531, "bond_order": 0.25}, {"atoms": "O8–H24", "length_ang": 1.074, "bond_order": 0.59}, {"atoms": "O8–H30", "length_ang": 1.173, "bond_order": 0.46}, {"atoms": "O10–H30", "length_ang": 1.253, "bond_order": 0.38}]}, {"point": "intermediate 3", "what": "an adduct", "molecules": "Si₂CH₁₅N₄O⁺ + 3 H₂O", "free_energy_at_25_C_kJ_per_mol": {"ωB97M-V": -76.6, "PBE0-D3(BJ)": -79.6, "r²SCAN-D4": -82.6, "LC-ωPBE-D3(BJ)": -80.2, "ωB97M-V in C-PCM": -79.6}, "energy_without_thermal_terms_by_ωB97M-V_kJ_per_mol": -165.2, "centre": "Si4", "centre's_charge": 1.74, "centre's_neighbours": [{"atoms": "Si4–N2", "group": "N(C)(Si), which leaves", "length_ang": 1.741, "bond_order": 0.71, "charge": -1.03, "hydrogen_bonds_accepted": 0}, {"atoms": "Si4–N5", "group": "NH₂", "length_ang": 1.736, "bond_order": 0.79, "charge": -1.0, "hydrogen_bonds_accepted": 1, "angle_from_the_leaving_atom": 120}, {"atoms": "Si4–N6", "group": "NH₃", "length_ang": 1.997, "bond_order": 0.42, "charge": -0.76, "hydrogen_bonds_accepted": 0, "angle_from_the_leaving_atom": 93}, {"atoms": "Si4–N7", "group": "NH₃", "length_ang": 1.987, "bond_order": 0.44, "charge": -0.76, "hydrogen_bonds_accepted": 0, "angle_from_the_leaving_atom": 93}, {"atoms": "Si4–O11", "group": "OH", "length_ang": 1.654, "bond_order": 0.76, "charge": -0.92, "hydrogen_bonds_accepted": 0, "angle_from_the_leaving_atom": 116}]}, {"point": "saddle 4", "what": "Between the two ends of its descents, Si4–O11 forms, H26 moves from O10 to N5 and H28 moves from O11 to O10.", "unstable_mode_per_cm": "1023i", "that_mode_mostly_changes": ["N5–H26", "O10–H26"], "free_energy_at_25_C_kJ_per_mol": {"ωB97M-V": -7.0, "PBE0-D3(BJ)": -13.6, "r²SCAN-D4": -21.9, "LC-ωPBE-D3(BJ)": -15.9, "ωB97M-V in C-PCM": -10.4}, "energy_without_thermal_terms_by_ωB97M-V_kJ_per_mol": -95.5, "centre": "Si4", "centre's_charge": 1.71, "centre's_neighbours": [{"atoms": "Si4–N2", "group": "N(C)(Si), which leaves", "length_ang": 1.776, "bond_order": 0.68, "charge": -1.01, "hydrogen_bonds_accepted": 0}, {"atoms": "Si4–N5", "group": "NH₂", "length_ang": 1.858, "bond_order": 0.6, "charge": -0.88, "hydrogen_bonds_accepted": 1, "angle_from_the_leaving_atom": 100}, {"atoms": "Si4–N6", "group": "NH₃", "length_ang": 1.95, "bond_order": 0.47, "charge": -0.76, "hydrogen_bonds_accepted": 0, "angle_from_the_leaving_atom": 96}, {"atoms": "Si4–N7", "group": "NH₃", "length_ang": 1.97, "bond_order": 0.45, "charge": -0.75, "hydrogen_bonds_accepted": 0, "angle_from_the_leaving_atom": 95}, {"atoms": "Si4–O8", "group": "OH", "length_ang": 1.72, "bond_order": 0.62, "charge": -0.9, "hydrogen_bonds_accepted": 0, "angle_from_the_leaving_atom": 92}, {"atoms": "Si4–O11", "group": "OH₂", "length_ang": 2.045, "bond_order": 0.33, "charge": -0.71, "hydrogen_bonds_accepted": 0, "angle_from_the_leaving_atom": 175}], "other_changing_bonds": [{"atoms": "N5–H26", "length_ang": 1.315, "bond_order": 0.42}, {"atoms": "O10–H26", "length_ang": 1.198, "bond_order": 0.45}, {"atoms": "O10–H28", "length_ang": 1.564, "bond_order": 0.17}]}, {"point": "intermediate 4", "what": "an adduct", "molecules": "Si₂CH₁₇N₄O₂⁺ + 2 H₂O", "free_energy_at_25_C_kJ_per_mol": {"ωB97M-V": -89.6, "PBE0-D3(BJ)": -86.7, "r²SCAN-D4": -92.9, "LC-ωPBE-D3(BJ)": -94.5, "ωB97M-V in C-PCM": -91.8}, "energy_without_thermal_terms_by_ωB97M-V_kJ_per_mol": -186.2, "centre": "Si4", "centre's_charge": 1.72, "centre's_neighbours": [{"atoms": "Si4–N2", "group": "N(C)(Si), which leaves", "length_ang": 1.802, "bond_order": 0.65, "charge": -1.01, "hydrogen_bonds_accepted": 0}, {"atoms": "Si4–N5", "group": "NH₃", "length_ang": 1.981, "bond_order": 0.45, "charge": -0.74, "hydrogen_bonds_accepted": 0, "angle_from_the_leaving_atom": 92}, {"atoms": "Si4–N6", "group": "NH₃", "length_ang": 1.971, "bond_order": 0.45, "charge": -0.75, "hydrogen_bonds_accepted": 0, "angle_from_the_leaving_atom": 91}, {"atoms": "Si4–N7", "group": "NH₃", "length_ang": 1.995, "bond_order": 0.43, "charge": -0.75, "hydrogen_bonds_accepted": 0, "angle_from_the_leaving_atom": 92}, {"atoms": "Si4–O8", "group": "OH", "length_ang": 1.728, "bond_order": 0.61, "charge": -0.91, "hydrogen_bonds_accepted": 0, "angle_from_the_leaving_atom": 90}, {"atoms": "Si4–O11", "group": "OH", "length_ang": 1.769, "bond_order": 0.57, "charge": -0.9, "hydrogen_bonds_accepted": 1, "angle_from_the_leaving_atom": 175}]}, {"point": "saddle 5", "what": "Between the two ends of its descents, H24 moves from O10 to N2.", "unstable_mode_per_cm": "966i", "that_mode_mostly_changes": ["O10–H24", "N2–H24"], "free_energy_at_25_C_kJ_per_mol": {"ωB97M-V": -58.9, "PBE0-D3(BJ)": -63.9, "r²SCAN-D4": -75.5, "LC-ωPBE-D3(BJ)": -69.9, "ωB97M-V in C-PCM": -55.8}, "energy_without_thermal_terms_by_ωB97M-V_kJ_per_mol": -152.5, "note": "By ωB97M-V, with the thermal terms, it lies under a neighbouring minimum, and so is no barrier from that side.", "centre": "Si4", "centre's_charge": 1.72, "centre's_neighbours": [{"atoms": "Si4–N2", "group": "NH(C)(Si), which leaves", "length_ang": 1.905, "bond_order": 0.54, "charge": -0.88, "hydrogen_bonds_accepted": 0}, {"atoms": "Si4–N5", "group": "NH₃", "length_ang": 1.966, "bond_order": 0.47, "charge": -0.76, "hydrogen_bonds_accepted": 0, "angle_from_the_leaving_atom": 91}, {"atoms": "Si4–N6", "group": "NH₃", "length_ang": 1.964, "bond_order": 0.47, "charge": -0.77, "hydrogen_bonds_accepted": 0, "angle_from_the_leaving_atom": 89}, {"atoms": "Si4–N7", "group": "NH₃", "length_ang": 1.997, "bond_order": 0.44, "charge": -0.75, "hydrogen_bonds_accepted": 0, "angle_from_the_leaving_atom": 175}, {"atoms": "Si4–O9", "group": "OH", "length_ang": 1.717, "bond_order": 0.63, "charge": -0.94, "hydrogen_bonds_accepted": 0, "angle_from_the_leaving_atom": 97}, {"atoms": "Si4–O11", "group": "OH", "length_ang": 1.728, "bond_order": 0.6, "charge": -0.92, "hydrogen_bonds_accepted": 0, "angle_from_the_leaving_atom": 93}], "other_changing_bonds": [{"atoms": "N2–H24", "length_ang": 1.243, "bond_order": 0.47}, {"atoms": "O10–H24", "length_ang": 1.279, "bond_order": 0.38}], "other_imaginary_modes_counted_as_real_per_cm": ["44i"]}, {"point": "intermediate 5", "what": "an adduct", "molecules": "Si₂CH₁₈N₄O₂²⁺ + OH⁻ + H₂O", "free_energy_at_25_C_kJ_per_mol": {"ωB97M-V": -55.6, "PBE0-D3(BJ)": -58.5, "r²SCAN-D4": -67.9, "LC-ωPBE-D3(BJ)": -66.1, "ωB97M-V in C-PCM": -50.3}, "energy_without_thermal_terms_by_ωB97M-V_kJ_per_mol": -158.2, "centre": "Si4", "centre's_charge": 1.72, "centre's_neighbours": [{"atoms": "Si4–N2", "group": "NH(C)(Si), which leaves", "length_ang": 1.962, "bond_order": 0.48, "charge": -0.8, "hydrogen_bonds_accepted": 0}, {"atoms": "Si4–N5", "group": "NH₃", "length_ang": 1.955, "bond_order": 0.48, "charge": -0.76, "hydrogen_bonds_accepted": 0, "angle_from_the_leaving_atom": 90}, {"atoms": "Si4–N6", "group": "NH₃", "length_ang": 1.939, "bond_order": 0.5, "charge": -0.78, "hydrogen_bonds_accepted": 0, "angle_from_the_leaving_atom": 88}, {"atoms": "Si4–N7", "group": "NH₃", "length_ang": 1.982, "bond_order": 0.45, "charge": -0.76, "hydrogen_bonds_accepted": 0, "angle_from_the_leaving_atom": 175}, {"atoms": "Si4–O9", "group": "OH", "length_ang": 1.712, "bond_order": 0.64, "charge": -0.93, "hydrogen_bonds_accepted": 0, "angle_from_the_leaving_atom": 95}, {"atoms": "Si4–O11", "group": "OH", "length_ang": 1.723, "bond_order": 0.61, "charge": -0.91, "hydrogen_bonds_accepted": 0, "angle_from_the_leaving_atom": 92}], "imaginary_modes_counted_as_real_per_cm": ["52i"]}, {"point": "saddle 6", "what": "Between the two ends of its descents, H20 moves from N6 to O10.", "unstable_mode_per_cm": "990i", "that_mode_mostly_changes": ["O10–H20", "N6–H20"], "free_energy_at_25_C_kJ_per_mol": {"ωB97M-V": -53.8, "PBE0-D3(BJ)": -57.4, "r²SCAN-D4": -68.1, "LC-ωPBE-D3(BJ)": -63.9, "ωB97M-V in C-PCM": -49.9}, "energy_without_thermal_terms_by_ωB97M-V_kJ_per_mol": -149.3, "centre": "Si4", "centre's_charge": 1.72, "centre's_neighbours": [{"atoms": "Si4–N2", "group": "NH(C)(Si), which leaves", "length_ang": 2.002, "bond_order": 0.44, "charge": -0.78, "hydrogen_bonds_accepted": 0}, {"atoms": "Si4–N5", "group": "NH₃", "length_ang": 1.967, "bond_order": 0.47, "charge": -0.76, "hydrogen_bonds_accepted": 0, "angle_from_the_leaving_atom": 90}, {"atoms": "Si4–N6", "group": "NH₃", "length_ang": 1.873, "bond_order": 0.57, "charge": -0.87, "hydrogen_bonds_accepted": 0, "angle_from_the_leaving_atom": 88}, {"atoms": "Si4–N7", "group": "NH₃", "length_ang": 1.983, "bond_order": 0.44, "charge": -0.76, "hydrogen_bonds_accepted": 0, "angle_from_the_leaving_atom": 176}, {"atoms": "Si4–O9", "group": "OH", "length_ang": 1.722, "bond_order": 0.63, "charge": -0.94, "hydrogen_bonds_accepted": 0, "angle_from_the_leaving_atom": 93}, {"atoms": "Si4–O11", "group": "OH", "length_ang": 1.728, "bond_order": 0.61, "charge": -0.92, "hydrogen_bonds_accepted": 0, "angle_from_the_leaving_atom": 92}], "other_changing_bonds": [{"atoms": "N6–H20", "length_ang": 1.267, "bond_order": 0.46}, {"atoms": "O10–H20", "length_ang": 1.243, "bond_order": 0.41}]}, {"point": "intermediate 6", "what": "an adduct", "molecules": "Si₂CH₁₇N₄O₂⁺ + 2 H₂O", "free_energy_at_25_C_kJ_per_mol": {"ωB97M-V": -65.1, "PBE0-D3(BJ)": -62.5, "r²SCAN-D4": -69.9, "LC-ωPBE-D3(BJ)": -69.1, "ωB97M-V in C-PCM": -63.4}, "energy_without_thermal_terms_by_ωB97M-V_kJ_per_mol": -167.5, "centre": "Si4", "centre's_charge": 1.72, "centre's_neighbours": [{"atoms": "Si4–N2", "group": "NH(C)(Si), which leaves", "length_ang": 2.061, "bond_order": 0.39, "charge": -0.77, "hydrogen_bonds_accepted": 0}, {"atoms": "Si4–N5", "group": "NH₂", "length_ang": 1.816, "bond_order": 0.66, "charge": -0.98, "hydrogen_bonds_accepted": 1, "angle_from_the_leaving_atom": 92}, {"atoms": "Si4–N6", "group": "NH₃", "length_ang": 1.988, "bond_order": 0.44, "charge": -0.75, "hydrogen_bonds_accepted": 0, "angle_from_the_leaving_atom": 86}, {"atoms": "Si4–N7", "group": "NH₃", "length_ang": 1.974, "bond_order": 0.44, "charge": -0.75, "hydrogen_bonds_accepted": 0, "angle_from_the_leaving_atom": 176}, {"atoms": "Si4–O9", "group": "OH", "length_ang": 1.722, "bond_order": 0.63, "charge": -0.94, "hydrogen_bonds_accepted": 0, "angle_from_the_leaving_atom": 93}, {"atoms": "Si4–O11", "group": "OH", "length_ang": 1.739, "bond_order": 0.59, "charge": -0.92, "hydrogen_bonds_accepted": 0, "angle_from_the_leaving_atom": 88}]}, {"point": "saddle 7", "what": "Between the two ends of its descents, Si4–N2 breaks.", "unstable_mode_per_cm": "87i", "that_mode_mostly_changes": ["N2–Si4"], "free_energy_at_25_C_kJ_per_mol": {"ωB97M-V": -56.4, "PBE0-D3(BJ)": -53.0, "r²SCAN-D4": -61.4, "LC-ωPBE-D3(BJ)": -56.1, "ωB97M-V in C-PCM": -57.5}, "energy_without_thermal_terms_by_ωB97M-V_kJ_per_mol": -149.9, "centre": "Si4", "centre's_charge": 1.77, "centre's_neighbours": [{"atoms": "Si4–N2", "group": "NH(C)(Si), which leaves", "length_ang": 2.706, "bond_order": 0.12, "charge": -0.83, "hydrogen_bonds_accepted": 0}, {"atoms": "Si4–N5", "group": "NH₂", "length_ang": 1.77, "bond_order": 0.74, "charge": -0.98, "hydrogen_bonds_accepted": 1, "angle_from_the_leaving_atom": 81}, {"atoms": "Si4–N6", "group": "NH₃", "length_ang": 1.983, "bond_order": 0.45, "charge": -0.76, "hydrogen_bonds_accepted": 0, "angle_from_the_leaving_atom": 85}, {"atoms": "Si4–N7", "group": "NH₃", "length_ang": 1.903, "bond_order": 0.49, "charge": -0.77, "hydrogen_bonds_accepted": 0, "angle_from_the_leaving_atom": 174}, {"atoms": "Si4–O9", "group": "OH", "length_ang": 1.709, "bond_order": 0.66, "charge": -0.93, "hydrogen_bonds_accepted": 0, "angle_from_the_leaving_atom": 90}, {"atoms": "Si4–O11", "group": "OH", "length_ang": 1.694, "bond_order": 0.67, "charge": -0.91, "hydrogen_bonds_accepted": 0, "angle_from_the_leaving_atom": 80}]}, {"point": "the products' complex", "molecules": "SiH₁₂N₃O₃⁺ + SiCH₇N + H₂O", "free_energy_at_25_C_kJ_per_mol": {"ωB97M-V": -140.8, "PBE0-D3(BJ)": -137.8, "r²SCAN-D4": -148.2, "LC-ωPBE-D3(BJ)": -144.5, "ωB97M-V in C-PCM": -142.5}, "energy_without_thermal_terms_by_ωB97M-V_kJ_per_mol": -230.8, "centre": "Si4", "centre's_charge": 1.78, "centre's_neighbours": [{"atoms": "Si4–N2", "group": "NH(C)(Si), which leaves", "length_ang": 4.196, "bond_order": 0, "charge": -0.85, "hydrogen_bonds_accepted": 1}, {"atoms": "Si4–N5", "group": "NH₃", "length_ang": 1.982, "bond_order": 0.43, "charge": -0.76, "hydrogen_bonds_accepted": 0}, {"atoms": "Si4–N6", "group": "NH₃", "length_ang": 1.969, "bond_order": 0.44, "charge": -0.75, "hydrogen_bonds_accepted": 0}, {"atoms": "Si4–N7", "group": "NH₃", "length_ang": 1.948, "bond_order": 0.46, "charge": -0.76, "hydrogen_bonds_accepted": 0}, {"atoms": "Si4–O9", "group": "OH", "length_ang": 1.729, "bond_order": 0.62, "charge": -0.95, "hydrogen_bonds_accepted": 0}, {"atoms": "Si4–O10", "group": "OH", "length_ang": 1.753, "bond_order": 0.58, "charge": -0.9, "hydrogen_bonds_accepted": 1}, {"atoms": "Si4–O11", "group": "OH", "length_ang": 1.729, "bond_order": 0.61, "charge": -0.96, "hydrogen_bonds_accepted": 0}], "imaginary_modes_counted_as_real_per_cm": ["7i"]}], "another_path": {"mechanism": "associative: the centre takes a new group, and the bond breaks afterwards", "points": ["the reactants' complex", "saddle 1", "intermediate 1", "saddle 2", "intermediate 2", "saddle 3", "intermediate 3", {"point": "saddle 8", "what": "Between the two ends of its descents, H24 moves from O10 to O8, H30 moves from O9 to N2, H31 moves from O8 to O9 and H32 moves from O11 to O10.", "unstable_mode_per_cm": "828i", "that_mode_mostly_changes": ["O8–H24", "O10–H24"], "free_energy_at_25_C_kJ_per_mol": {"ωB97M-V": -4.2, "PBE0-D3(BJ)": -15.6, "r²SCAN-D4": -25.4, "LC-ωPBE-D3(BJ)": -16.0, "ωB97M-V in C-PCM": 1.0}, "energy_without_thermal_terms_by_ωB97M-V_kJ_per_mol": -84.0, "centre": "Si4", "centre's_charge": 1.73, "centre's_neighbours": [{"atoms": "Si4–N2", "group": "NH(C)(Si), which leaves", "length_ang": 1.875, "bond_order": 0.52, "charge": -0.82, "hydrogen_bonds_accepted": 0}, {"atoms": "Si4–N5", "group": "NH₂", "length_ang": 1.701, "bond_order": 0.86, "charge": -1.02, "hydrogen_bonds_accepted": 0, "angle_from_the_leaving_atom": 115}, {"atoms": "Si4–N6", "group": "NH₃", "length_ang": 1.961, "bond_order": 0.46, "charge": -0.76, "hydrogen_bonds_accepted": 0, "angle_from_the_leaving_atom": 92}, {"atoms": "Si4–N7", "group": "NH₃", "length_ang": 1.973, "bond_order": 0.46, "charge": -0.76, "hydrogen_bonds_accepted": 0, "angle_from_the_leaving_atom": 89}, {"atoms": "Si4–O11", "group": "OH", "length_ang": 1.625, "bond_order": 0.83, "charge": -0.94, "hydrogen_bonds_accepted": 0, "angle_from_the_leaving_atom": 112}], "other_changing_bonds": [{"atoms": "O8–H24", "length_ang": 1.248, "bond_order": 0.41}, {"atoms": "O8–H31", "length_ang": 1.548, "bond_order": 0.2}, {"atoms": "O9–H31", "length_ang": 1.027, "bond_order": 0.66}, {"atoms": "O10–H24", "length_ang": 1.182, "bond_order": 0.47}, {"atoms": "O10–H32", "length_ang": 1.507, "bond_order": 0.21}, {"atoms": "O11–H32", "length_ang": 1.034, "bond_order": 0.63}], "other_imaginary_modes_counted_as_real_per_cm": ["41i"]}, {"point": "intermediate 7", "what": "an adduct", "molecules": "Si₂CH₁₅N₄O⁺ + 3 H₂O", "free_energy_at_25_C_kJ_per_mol": {"ωB97M-V": -36.2, "PBE0-D3(BJ)": -39.9, "r²SCAN-D4": -44.8, "LC-ωPBE-D3(BJ)": -42.5, "ωB97M-V in C-PCM": -33.4}, "energy_without_thermal_terms_by_ωB97M-V_kJ_per_mol": -124.2, "centre": "Si4", "centre's_charge": 1.72, "centre's_neighbours": [{"atoms": "Si4–N2", "group": "NH(C)(Si), which leaves", "length_ang": 2.022, "bond_order": 0.41, "charge": -0.78, "hydrogen_bonds_accepted": 0}, {"atoms": "Si4–N5", "group": "NH₃", "length_ang": 1.885, "bond_order": 0.51, "charge": -0.78, "hydrogen_bonds_accepted": 0, "angle_from_the_leaving_atom": 87}, {"atoms": "Si4–N6", "group": "NH₂", "length_ang": 1.701, "bond_order": 0.86, "charge": -1.03, "hydrogen_bonds_accepted": 0, "angle_from_the_leaving_atom": 92}, {"atoms": "Si4–N7", "group": "NH₃", "length_ang": 1.985, "bond_order": 0.44, "charge": -0.76, "hydrogen_bonds_accepted": 0, "angle_from_the_leaving_atom": 175}, {"atoms": "Si4–O11", "group": "O", "length_ang": 1.592, "bond_order": 0.92, "charge": -1.05, "hydrogen_bonds_accepted": 2, "angle_from_the_leaving_atom": 89}]}, {"point": "saddle 9", "what": "Between the two ends of its descents, Si4–N2 breaks.", "unstable_mode_per_cm": "65i", "that_mode_mostly_changes": ["N2–Si4"], "free_energy_at_25_C_kJ_per_mol": {"ωB97M-V": -17.1, "PBE0-D3(BJ)": -18.3, "r²SCAN-D4": -25.6, "LC-ωPBE-D3(BJ)": -16.1, "ωB97M-V in C-PCM": -15.7}, "energy_without_thermal_terms_by_ωB97M-V_kJ_per_mol": -103.3, "centre": "Si4", "centre's_charge": 1.75, "centre's_neighbours": [{"atoms": "Si4–N2", "group": "NH(C)(Si), which leaves", "length_ang": 2.594, "bond_order": 0.15, "charge": -0.83, "hydrogen_bonds_accepted": 0}, {"atoms": "Si4–N5", "group": "NH₃", "length_ang": 1.864, "bond_order": 0.52, "charge": -0.79, "hydrogen_bonds_accepted": 0, "angle_from_the_leaving_atom": 78}, {"atoms": "Si4–N6", "group": "NH₂", "length_ang": 1.689, "bond_order": 0.88, "charge": -1.03, "hydrogen_bonds_accepted": 0, "angle_from_the_leaving_atom": 83}, {"atoms": "Si4–N7", "group": "NH₃", "length_ang": 1.889, "bond_order": 0.51, "charge": -0.78, "hydrogen_bonds_accepted": 0, "angle_from_the_leaving_atom": 171}, {"atoms": "Si4–O11", "group": "O", "length_ang": 1.565, "bond_order": 1.06, "charge": -1.09, "hydrogen_bonds_accepted": 1, "angle_from_the_leaving_atom": 84}]}, "the products' complex"]}, "a_third_path": {"mechanism": "associative: the centre takes a new group, and the bond breaks afterwards", "points": ["the reactants' complex", "saddle 1", "intermediate 1", {"point": "saddle 10", "what": "Between the two ends of its descents, H26 moves from O8 to O9, H27 moves from O9 to O11 and H32 moves from O11 to N5.", "unstable_mode_per_cm": "303i", "that_mode_mostly_changes": ["O11–H27", "O9–H27"], "free_energy_at_25_C_kJ_per_mol": {"ωB97M-V": 6.8, "PBE0-D3(BJ)": -5.8, "r²SCAN-D4": -12.4, "LC-ωPBE-D3(BJ)": 0.0, "ωB97M-V in C-PCM": 7.1}, "energy_without_thermal_terms_by_ωB97M-V_kJ_per_mol": -79.7, "centre": "Si4", "centre's_charge": 1.71, "centre's_neighbours": [{"atoms": "Si4–N2", "group": "N(C)(Si), which leaves", "length_ang": 1.746, "bond_order": 0.73, "charge": -1.02, "hydrogen_bonds_accepted": 0}, {"atoms": "Si4–N5", "group": "NH₂", "length_ang": 1.761, "bond_order": 0.74, "charge": -0.99, "hydrogen_bonds_accepted": 1, "angle_from_the_leaving_atom": 120}, {"atoms": "Si4–N6", "group": "NH₃", "length_ang": 2.061, "bond_order": 0.39, "charge": -0.76, "hydrogen_bonds_accepted": 0, "angle_from_the_leaving_atom": 91}, {"atoms": "Si4–N7", "group": "NH₂", "length_ang": 1.754, "bond_order": 0.76, "charge": -0.99, "hydrogen_bonds_accepted": 1, "angle_from_the_leaving_atom": 119}, {"atoms": "Si4–O8", "group": "OH", "length_ang": 1.794, "bond_order": 0.52, "charge": -0.84, "hydrogen_bonds_accepted": 1, "angle_from_the_leaving_atom": 95}], "other_changing_bonds": [{"atoms": "O8–H26", "length_ang": 1.461, "bond_order": 0.23}, {"atoms": "O9–H26", "length_ang": 1.056, "bond_order": 0.6}, {"atoms": "O9–H27", "length_ang": 1.123, "bond_order": 0.51}, {"atoms": "O11–H27", "length_ang": 1.327, "bond_order": 0.33}]}, "intermediate 3", "saddle 8", "intermediate 7", "saddle 9", "the products' complex"]}, "net_reaction": {"about": "That bond's reaction with the neutral reagent, between separate molecules in the continuum with no explicit water, each at 1 mol/L but for water, which is pure. Against eight measured equilibria, ωB97M-V's net reactions are 28 kJ/mol (109%) too favourable for the four in which HF replaces a borate's OH, and 6 (47%) off on average for the rest.", "smiles": "CN([SiH3])[Si](N)(N)N + O >> CN[SiH3] + N[Si](N)(N)O", "free_energy_at_25_C_kJ_per_mol": {"ωB97M-V": -48.8, "PBE0-D3(BJ)": -46.4, "r²SCAN-D4": -52.4, "LC-ωPBE-D3(BJ)": -44.5, "CCSD(T)": -47.5, "ωB97M-V in C-PCM": -50.6}, "energy_without_thermal_terms_by_ωB97M-V_kJ_per_mol": -32.1}, "other_saddles_or_held_points": {"about": "These are the structures' own B3LYP-D4 energies, with no thermal terms, above the reactants' complex. None is on the paths above.", "list": [{"between": ["the products' complex", "an adduct"], "is_a_saddle": true, "energy_kJ_per_mol": -12.5, "changing_bonds_ang": ["N–Si 2.77"]}, {"between": ["intermediate 3", "an adduct"], "is_a_saddle": true, "energy_kJ_per_mol": 10.2, "changing_bonds_ang": ["N–H 1.11", "O–H 1.20", "O–H 1.22", "O–H 1.52"]}, {"between": ["intermediate 7", "an adduct"], "is_a_saddle": true, "energy_kJ_per_mol": 12.4, "changing_bonds_ang": ["O–H 1.18", "O–H 1.48", "O–H 1.25", "O–H 1.04"]}, {"between": ["intermediate 1", "an adduct"], "is_a_saddle": true, "energy_kJ_per_mol": 50.2, "changing_bonds_ang": ["N–H 1.78", "O–H 1.27", "O–H 1.16", "O–H 1.06", "O–H 1.44"]}]}, "starts_in_the_search": 10190, "series": ["Si(NH₂)₃ bound to N, in which what changes is the group that leaves", "Si(NH₂)₃–N(CH₃)SiH₃ with each etchant"], "structures_ang": {"the separate cluster": ["C -0.210 1.441 1.436", "N 0.425 0.470 0.526", "Si 2.109 0.106 0.694", "Si -0.575 -0.414 -0.587", "N -1.795 0.689 -1.086", "N -1.453 -1.783 -0.027", "N 0.568 -1.081 -1.690", "H -1.119 1.023 1.902", "H -0.501 2.368 0.912", "H 0.473 1.723 2.251", "H 2.621 0.899 1.843", "H 2.921 0.471 -0.499", "H 2.379 -1.330 0.976", "H -2.539 0.374 -1.705", "H -1.559 1.660 -1.277", "H -0.954 -2.622 0.259", "H -2.280 -1.647 0.549", "H 1.196 -0.473 -2.211", "H 0.293 -1.875 -2.266"], "the reactants' complex": ["C -1.458 -2.639 -1.602", "N -1.313 -1.162 -1.604", "Si -1.478 -0.414 -3.165", "Si -1.045 -0.379 -0.114", "N -0.899 1.325 -0.121", "N -2.152 -0.884 1.054", "N 0.658 -0.863 0.383", "O 2.462 0.659 -1.166", "O -0.602 2.175 2.598", "O 1.486 0.466 2.791", "O 3.432 1.612 1.210", "H -0.882 -3.090 -2.426", "H -2.514 -2.942 -1.711", "H -1.079 -3.076 -0.666", "H -2.804 -0.735 -3.757", "H -1.334 1.051 -3.027", "H -0.440 -0.941 -4.091", "H 2.770 1.242 1.844", "H -0.093 1.736 -0.594", "H -2.731 -1.711 0.933", "H -2.098 -0.591 2.027", "H 1.367 -0.437 -0.262", "H 0.918 -0.538 1.339", "H 3.178 0.209 -1.639", "H 2.888 1.056 -0.365", "H -1.735 1.858 -0.366", "H -0.356 3.112 2.616", "H -0.725 1.956 1.639", "H 0.798 -1.880 0.359", "H 0.743 1.119 2.872", "H 3.382 2.573 1.324", "H 1.658 0.132 3.684"], "saddle 1": ["C 2.998 0.192 0.519", "N 1.811 1.049 0.329", "Si 1.872 2.688 0.894", "Si 0.316 0.339 -0.125", "N -1.054 1.180 0.416", "N 0.348 -1.353 -0.488", "N 0.125 0.878 -1.927", "O -2.499 -0.094 -2.627", "O -2.097 -2.003 2.167", "O 0.166 -0.480 2.110", "O -2.346 -2.049 -0.619", "H 3.068 -0.565 -0.276", "H 2.982 -0.335 1.490", "H 3.918 0.795 0.480", "H 1.446 2.854 2.311", "H 1.007 3.553 0.056", "H 3.281 3.149 0.790", "H -1.388 1.133 1.372", "H -2.568 -0.834 -1.980", "H 0.694 -1.984 0.232", "H 0.756 -1.622 -1.385", "H 0.141 1.899 -2.025", "H -0.781 0.547 -2.328", "H -2.627 -0.504 -3.495", "H -1.358 -1.886 -0.619", "H -1.759 1.537 -0.224", "H -2.838 -1.546 2.594", "H -2.330 -2.038 1.210", "H 0.875 0.523 -2.529", "H 0.926 -0.998 2.416", "H -2.462 -2.954 -0.947", "H -0.625 -1.071 2.209"], "intermediate 1": ["C 1.030 0.236 -2.376", "N 1.142 0.773 -1.006", "Si 2.727 1.213 -0.483", "Si -0.189 0.558 0.098", "N -1.803 0.599 -0.560", "N -0.342 2.502 0.502", "N 0.169 0.274 1.747", "O -0.224 -1.336 -0.212", "O -2.068 -2.634 1.145", "O 2.090 -2.612 0.010", "O -3.504 -0.343 1.476", "H -0.015 0.257 -2.718", "H 1.386 -0.807 -2.454", "H 1.618 0.845 -3.081", "H 3.419 1.943 -1.577", "H 2.640 2.078 0.718", "H 3.587 0.042 -0.136", "H -2.180 1.490 -0.879", "H -2.039 -0.118 -1.244", "H -0.448 3.051 -0.356", "H 0.485 2.876 0.978", "H 0.314 -0.654 2.130", "H 0.247 0.998 2.455", "H 0.658 -1.805 -0.144", "H -1.144 2.726 1.100", "H -0.896 -1.871 0.317", "H -2.674 -1.880 1.363", "H -1.745 -2.959 2.000", "H 2.836 -1.993 0.070", "H 2.287 -3.158 -0.768", "H -2.959 0.077 0.754", "H -4.409 -0.371 1.130"], "saddle 2": ["C -1.210 0.313 -1.474", "N 0.140 0.453 -0.878", "Si 1.306 1.288 -1.875", "Si 0.277 0.712 0.876", "N -1.036 2.304 0.747", "N 1.469 1.861 1.331", "N -0.923 -0.085 1.865", "O -1.890 -2.535 0.958", "O 1.010 -2.146 -1.779", "O 0.696 -2.934 0.688", "O 1.406 -0.669 1.215", "H -1.156 -0.247 -2.421", "H -1.869 -0.249 -0.797", "H -1.694 1.282 -1.693", "H 1.142 2.768 -1.862", "H 2.682 0.954 -1.441", "H 1.106 0.827 -3.273", "H -0.739 3.002 0.059", "H -1.112 2.795 1.643", "H 1.335 2.866 1.356", "H 2.380 1.589 1.688", "H -0.541 -0.631 2.637", "H -1.711 0.455 2.216", "H -1.677 -1.586 1.189", "H 0.826 -2.878 -0.308", "H -2.314 -2.499 0.086", "H 0.714 -1.260 -1.438", "H 0.350 -2.397 -2.443", "H 1.034 -1.880 0.988", "H -0.308 -2.925 0.802", "H -1.989 2.036 0.487", "H 2.298 -0.580 0.848"], "intermediate 2": ["C -1.439 0.630 -1.282", "N -0.082 0.666 -0.714", "Si 1.189 0.801 -1.863", "Si 0.182 0.889 1.009", "N -1.173 2.454 1.000", "N 1.341 2.050 1.530", "N -0.959 0.011 2.015", "O -1.874 -2.262 0.715", "O 1.281 -3.066 -2.137", "O 0.666 -2.677 0.391", "O 1.362 -0.468 1.208", "H -1.487 -0.065 -2.138", "H -2.167 0.268 -0.542", "H -1.787 1.617 -1.641", "H 1.162 2.088 -2.617", "H 2.505 0.681 -1.195", "H 1.069 -0.270 -2.897", "H -0.917 3.155 0.299", "H -1.203 2.937 1.903", "H 1.191 3.053 1.559", "H 2.287 1.799 1.796", "H -0.526 -0.576 2.729", "H -1.729 0.519 2.445", "H -1.673 -1.374 1.141", "H 0.919 -2.806 -0.577", "H -2.335 -2.052 -0.112", "H 2.203 -3.342 -2.265", "H 1.201 -2.233 -2.632", "H 1.012 -1.691 0.730", "H -0.349 -2.630 0.441", "H -2.136 2.179 0.791", "H 2.266 -0.285 0.913"], "saddle 3": ["C -1.389 0.677 -1.304", "N -0.043 0.701 -0.709", "Si 1.246 0.793 -1.842", "Si 0.215 0.896 1.018", "N -1.233 2.431 1.009", "N 1.272 2.116 1.615", "N -0.949 -0.039 1.989", "O -1.671 -2.198 0.744", "O 1.101 -3.146 -2.265", "O 0.648 -2.755 0.362", "O 1.406 -0.394 1.226", "H -1.416 0.004 -2.178", "H -2.133 0.293 -0.591", "H -1.732 1.672 -1.646", "H 1.180 2.025 -2.681", "H 2.552 0.773 -1.142", "H 1.196 -0.345 -2.807", "H -0.991 3.151 0.323", "H -1.289 2.897 1.919", "H 1.072 3.110 1.648", "H 2.224 1.908 1.898", "H -0.493 -0.523 2.766", "H -1.751 0.457 2.376", "H -1.472 -1.260 1.228", "H 0.857 -2.880 -0.603", "H -2.130 -1.997 -0.089", "H 1.923 -3.625 -2.459", "H 1.214 -2.280 -2.693", "H 1.039 -1.866 0.645", "H -0.580 -2.547 0.494", "H -2.184 2.129 0.783", "H 2.310 -0.175 0.964"], "intermediate 3": ["C -2.515 -1.751 0.940", "N -1.961 -0.574 0.243", "Si -3.119 0.560 -0.353", "Si -0.261 -0.230 0.401", "N 0.888 -1.526 0.521", "N -0.347 -0.192 2.395", "N 0.034 -0.217 -1.565", "O 3.465 -0.319 0.467", "O 1.171 2.791 -1.581", "O 2.881 0.713 -1.986", "O 0.157 1.366 0.516", "H -3.361 -2.175 0.374", "H -2.879 -1.514 1.957", "H -1.758 -2.545 1.031", "H -2.426 1.556 -1.205", "H -4.155 -0.149 -1.150", "H -3.834 1.290 0.733", "H 0.912 -2.099 1.363", "H 1.055 -2.122 -0.288", "H -1.025 0.512 2.702", "H -0.624 -1.074 2.836", "H -0.522 0.501 -2.038", "H 1.014 -0.041 -1.835", "H 3.520 0.353 1.163", "H 0.553 0.072 2.808", "H 2.567 -0.731 0.575", "H 0.472 1.879 -0.267", "H 1.907 2.166 -1.792", "H -0.242 -1.109 -1.985", "H 3.619 0.636 -2.608", "H 3.213 0.375 -1.115", "H 1.601 3.596 -1.256"], "saddle 4": ["C 0.022 -0.126 2.693", "N 0.009 0.896 1.641", "Si 0.172 2.558 2.079", "Si -0.152 0.480 -0.078", "N -0.601 -1.316 0.080", "N 1.697 -0.082 -0.329", "N -2.081 0.864 -0.183", "O 0.263 2.079 -0.556", "O 2.138 -2.252 -2.342", "O -0.543 -2.351 -2.195", "O -0.380 0.178 -2.087", "H -0.931 -0.681 2.753", "H 0.191 0.326 3.681", "H 0.828 -0.868 2.543", "H -0.925 3.442 1.596", "H 0.109 2.605 3.570", "H 1.460 3.210 1.713", "H -1.490 -1.471 0.561", "H 0.086 -1.837 0.631", "H 2.089 -0.447 0.545", "H 2.271 0.726 -0.582", "H -2.561 0.395 -0.957", "H -2.556 0.582 0.680", "H 2.557 -3.024 -1.935", "H 1.863 -0.809 -1.049", "H -0.648 -1.957 -1.068", "H 1.171 -2.464 -2.367", "H -0.469 -0.798 -2.367", "H -2.264 1.865 -0.292", "H -1.339 -2.827 -2.471", "H -0.262 2.502 -1.248", "H 0.277 0.604 -2.659"], "intermediate 4": ["C 0.359 -0.143 2.443", "N 0.026 0.914 1.484", "Si 0.104 2.548 2.020", "Si -0.243 0.590 -0.268", "N -0.842 -1.261 0.107", "N 1.616 -0.025 -0.488", "N -2.178 1.053 -0.121", "O 0.206 2.214 -0.652", "O 1.486 -3.021 -0.699", "O 0.354 -2.188 -3.039", "O -0.535 0.124 -1.949", "H -0.524 -0.721 2.777", "H 0.820 0.270 3.353", "H 1.085 -0.867 2.033", "H -1.045 3.388 1.586", "H 0.047 2.513 3.513", "H 1.352 3.300 1.696", "H -1.389 -1.347 0.968", "H -0.079 -1.945 0.180", "H 1.750 -1.048 -0.504", "H 2.215 0.348 0.253", "H -2.741 0.672 -0.888", "H -2.598 0.732 0.757", "H 1.136 -2.859 -1.611", "H 1.989 0.326 -1.374", "H -1.439 -1.592 -0.655", "H 2.340 -3.463 -0.816", "H -0.016 -1.341 -2.668", "H -2.310 2.068 -0.141", "H -0.415 -2.693 -3.341", "H -0.269 2.652 -1.371", "H -0.263 0.800 -2.585"], "saddle 5": ["C 1.608 1.391 -0.444", "N 1.023 0.022 -0.357", "Si 2.009 -1.135 -1.294", "Si -0.847 -0.149 -0.674", "N -1.260 1.083 0.801", "N -0.918 -1.558 0.691", "N -2.831 -0.317 -0.836", "O 0.678 1.591 3.013", "O -0.980 1.157 -1.782", "O 1.405 -0.716 2.023", "O -0.640 -1.425 -1.821", "H 2.605 1.402 0.021", "H 1.708 1.730 -1.487", "H 0.983 2.119 0.087", "H 1.923 -0.904 -2.752", "H 3.412 -0.856 -0.884", "H 1.698 -2.526 -0.911", "H -1.492 2.004 0.417", "H -2.073 0.799 1.357", "H -0.108 -1.502 1.341", "H -0.885 -2.480 0.247", "H -3.327 -0.818 -0.092", "H -3.041 -0.819 -1.704", "H 1.259 -0.330 0.812", "H -1.756 -1.554 1.280", "H 1.071 0.715 2.711", "H 2.294 -1.082 2.132", "H -0.300 1.200 -2.468", "H -3.284 0.599 -0.922", "H 1.320 2.263 2.742", "H -0.509 1.248 1.496", "H -0.747 -1.153 -2.743"], "intermediate 5": ["C 1.622 1.456 -0.495", "N 1.050 0.084 -0.337", "Si 2.048 -1.117 -1.253", "Si -0.874 -0.119 -0.665", "N -1.269 1.093 0.817", "N -0.869 -1.535 0.658", "N -2.837 -0.349 -0.812", "O 0.750 1.547 2.896", "O -0.985 1.223 -1.723", "O 1.244 -0.874 2.208", "O -0.601 -1.336 -1.853", "H 2.635 1.487 -0.068", "H 1.671 1.733 -1.556", "H 1.003 2.193 0.027", "H 1.976 -0.847 -2.700", "H 3.437 -0.857 -0.795", "H 1.676 -2.489 -0.867", "H -1.548 2.006 0.445", "H -2.048 0.781 1.407", "H -0.054 -1.452 1.336", "H -0.795 -2.449 0.203", "H -3.352 -0.601 0.039", "H -3.041 -1.084 -1.496", "H 1.217 -0.199 0.678", "H -1.713 -1.576 1.238", "H 1.053 0.592 2.694", "H 2.068 -1.345 2.395", "H -0.443 1.185 -2.522", "H -3.270 0.507 -1.171", "H 1.455 2.115 2.554", "H -0.494 1.281 1.486", "H -0.714 -1.055 -2.771"], "saddle 6": ["C 1.654 1.576 -0.449", "N 1.120 0.187 -0.322", "Si 2.180 -0.983 -1.212", "Si -0.819 -0.100 -0.725", "N -1.290 1.083 0.774", "N -0.805 -1.499 0.521", "N -2.771 -0.335 -0.987", "O 0.757 1.372 2.916", "O -0.906 1.291 -1.736", "O 0.969 -1.171 2.259", "O -0.440 -1.233 -1.974", "H 2.658 1.636 -0.006", "H 1.712 1.864 -1.507", "H 0.999 2.286 0.069", "H 2.170 -0.668 -2.651", "H 3.543 -0.718 -0.683", "H 1.808 -2.369 -0.881", "H -1.542 2.011 0.424", "H -2.098 0.750 1.309", "H 0.099 -1.416 1.405", "H -0.696 -2.401 0.053", "H -3.312 -0.650 -0.175", "H -2.925 -1.034 -1.721", "H 1.229 -0.085 0.674", "H -1.671 -1.575 1.060", "H 0.929 0.395 2.787", "H 1.690 -1.815 2.227", "H -0.338 1.284 -2.518", "H -3.208 0.531 -1.318", "H 0.326 1.444 3.780", "H -0.546 1.230 1.483", "H -0.474 -0.888 -2.876"], "intermediate 6": ["C 1.697 1.859 -1.664", "N 1.564 0.468 -1.137", "Si 2.201 -0.734 -2.331", "Si -0.323 -0.010 -0.462", "N -0.239 1.250 0.843", "N 0.588 -1.231 0.816", "N -2.076 -0.594 0.233", "O -1.406 0.775 3.274", "O -1.100 0.943 -1.667", "O -1.358 -1.916 2.959", "O -0.291 -1.392 -1.516", "H 2.756 2.115 -1.814", "H 1.167 1.945 -2.621", "H 1.257 2.569 -0.953", "H 1.381 -0.713 -3.554", "H 3.558 -0.234 -2.679", "H 2.350 -2.056 -1.697", "H 0.702 1.448 1.190", "H -0.626 2.155 0.575", "H -0.064 -1.613 1.518", "H 1.336 -0.788 1.358", "H -2.039 -1.187 1.072", "H -2.592 -1.117 -0.479", "H 2.180 0.427 -0.316", "H 1.003 -2.040 0.346", "H -1.475 -0.961 3.201", "H -2.187 -2.356 3.200", "H -1.210 1.882 -1.473", "H -2.653 0.214 0.481", "H -2.285 1.182 3.263", "H -1.013 0.961 2.357", "H -0.805 -1.250 -2.323"], "saddle 7": ["C 1.783 1.983 -1.779", "N 1.880 0.606 -1.269", "Si 2.522 -0.601 -2.358", "Si -0.565 -0.134 -0.377", "N -0.137 1.012 0.902", "N 0.409 -1.511 0.666", "N -2.199 -0.799 0.336", "O -1.724 1.097 3.192", "O -1.296 1.019 -1.404", "O -1.391 -1.614 3.054", "O -0.387 -1.233 -1.654", "H 2.769 2.433 -1.996", "H 1.191 1.994 -2.706", "H 1.270 2.624 -1.048", "H 1.678 -0.655 -3.572", "H 3.908 -0.266 -2.801", "H 2.568 -1.902 -1.656", "H 0.710 0.822 1.437", "H -0.085 1.988 0.610", "H 0.058 -1.603 1.630", "H 1.413 -1.320 0.737", "H -2.111 -1.244 1.266", "H -2.627 -1.487 -0.292", "H 2.360 0.606 -0.367", "H 0.324 -2.433 0.229", "H -1.582 -0.676 3.302", "H -1.846 -2.166 3.707", "H -1.493 1.884 -1.022", "H -2.880 -0.040 0.443", "H -2.629 1.360 2.969", "H -1.222 1.119 2.325", "H -0.666 -0.864 -2.503"], "the products' complex": ["C -2.464 0.828 -1.764", "N -1.307 1.545 -1.217", "Si -1.445 3.179 -0.660", "Si 0.999 -1.092 1.093", "N 0.172 -2.787 1.702", "N 1.674 0.661 0.502", "N -0.789 -0.319 1.042", "O 1.029 0.161 -2.657", "O 2.587 -1.771 1.172", "O 0.718 -1.540 -0.578", "O 1.078 -0.564 2.738", "H -2.745 1.166 -2.779", "H -3.338 0.969 -1.108", "H -2.255 -0.252 -1.811", "H -2.453 3.218 0.430", "H -1.878 4.157 -1.700", "H -0.114 3.589 -0.150", "H -0.299 -3.314 0.960", "H 0.899 -3.400 2.082", "H 2.675 0.715 0.710", "H 1.573 0.836 -0.504", "H -0.915 0.388 0.282", "H -1.514 -1.022 0.871", "H -0.459 1.343 -1.754", "H 1.240 1.450 0.991", "H 1.946 0.097 -2.960", "H 0.940 -0.527 -1.947", "H 2.964 -2.045 0.326", "H -1.030 0.143 1.923", "H 1.092 -2.394 -0.839", "H -0.511 -2.652 2.454", "H 1.928 -0.766 3.150"], "saddle 8": ["C 0.378 1.330 -1.648", "N 0.280 1.063 -0.168", "Si 0.461 2.608 0.797", "Si -1.150 -0.006 0.405", "N -2.071 0.647 1.677", "N -2.381 0.836 -0.868", "N 0.040 -0.839 1.739", "O 2.321 -2.556 -1.284", "O 2.524 -0.485 0.222", "O 0.315 -3.339 -0.161", "O -1.271 -1.378 -0.456", "H 1.403 1.646 -1.879", "H -0.316 2.123 -1.951", "H 0.155 0.409 -2.201", "H 1.669 3.265 0.258", "H 0.629 2.216 2.207", "H -0.753 3.407 0.551", "H -1.894 0.469 2.661", "H -2.927 1.180 1.546", "H -3.323 0.465 -0.702", "H -2.466 1.857 -0.808", "H -0.410 -1.678 2.121", "H 0.947 -1.140 1.360", "H 1.283 -2.993 -0.744", "H -2.171 0.610 -1.845", "H 2.085 -2.310 -2.190", "H 0.261 -0.245 2.546", "H 3.387 -0.057 0.129", "H -0.018 -4.133 -0.604", "H 1.157 0.499 0.027", "H 2.509 -1.280 -0.429", "H -0.651 -2.193 -0.310"], "intermediate 7": ["C -0.712 0.538 2.618", "N -0.619 -0.120 1.283", "Si -2.184 -0.793 0.653", "Si 0.257 0.817 -0.281", "N 1.911 0.448 0.545", "N -0.440 2.306 0.156", "N 1.251 1.733 -1.733", "O -1.313 0.105 -3.608", "O 1.442 -2.271 1.229", "O 0.704 -2.779 -1.316", "O -0.250 -0.348 -1.240", "H -1.494 1.309 2.614", "H 0.245 1.011 2.875", "H -0.963 -0.202 3.392", "H -3.023 -0.970 1.867", "H -1.976 -2.113 0.035", "H -2.851 0.185 -0.225", "H 2.735 0.630 -0.039", "H 1.965 -0.554 0.831", "H -0.018 -0.949 1.413", "H -1.122 2.433 0.896", "H 0.587 2.082 -2.432", "H 1.863 1.083 -2.237", "H -0.921 -0.052 -2.697", "H -0.319 3.157 -0.384", "H 2.045 1.004 1.399", "H 1.238 -2.642 0.330", "H 0.306 -1.850 -1.316", "H 1.830 2.534 -1.455", "H -0.051 -3.380 -1.396", "H -2.156 0.551 -3.440", "H 2.035 -2.900 1.665"], "saddle 9": ["C -1.576 0.045 2.730", "N -1.449 -0.383 1.324", "Si -2.940 -0.605 0.415", "Si 0.028 1.059 -0.247", "N 1.297 0.145 0.766", "N -0.641 2.345 0.621", "N 1.327 2.061 -1.183", "O 0.810 -1.828 -2.197", "O 0.751 -2.615 0.414", "O 2.916 -0.045 -2.317", "O -0.588 0.176 -1.382", "H -2.199 0.950 2.795", "H -0.588 0.290 3.149", "H -2.041 -0.727 3.367", "H -4.010 -1.077 1.340", "H -2.744 -1.626 -0.634", "H -3.392 0.683 -0.156", "H 1.167 -0.893 0.700", "H 1.243 0.391 1.762", "H -0.891 -1.240 1.276", "H -1.462 2.276 1.211", "H 0.885 2.652 -1.897", "H 1.968 1.411 -1.690", "H 0.409 -2.269 -2.960", "H -0.422 3.310 0.385", "H 2.267 0.327 0.483", "H 0.791 -2.538 -0.571", "H 3.276 0.077 -3.208", "H 1.908 2.683 -0.607", "H 2.239 -0.758 -2.405", "H 0.193 -1.059 -1.942", "H 1.465 -3.222 0.658"], "saddle 10": ["C 2.562 1.490 -1.057", "N 1.524 0.479 -1.320", "Si 1.653 -0.415 -2.792", "Si 0.224 0.183 -0.192", "N -1.446 0.205 -0.751", "N -0.013 2.205 0.130", "N 0.595 0.083 1.519", "O 0.225 -1.598 -0.407", "O -1.621 -2.975 0.598", "O -1.621 -0.036 3.230", "O -2.995 -1.036 1.146", "H 2.763 1.582 0.022", "H 2.294 2.491 -1.442", "H 3.518 1.206 -1.527", "H 2.307 0.448 -3.813", "H 2.485 -1.648 -2.679", "H 0.318 -0.817 -3.298", "H -1.840 1.087 -1.072", "H -1.657 -0.505 -1.453", "H -0.142 2.711 -0.752", "H 0.771 2.660 0.606", "H 1.034 -0.787 1.819", "H 1.092 0.858 1.955", "H 1.083 -2.011 -0.239", "H -0.840 2.395 0.703", "H -0.803 -2.452 0.182", "H -2.315 -2.153 0.921", "H -1.302 -3.440 1.390", "H -0.829 0.061 2.624", "H -1.857 0.867 3.489", "H -2.639 -0.678 2.004", "H -2.530 -0.460 0.456"]}, "run_times": ["search by a learned potential (OrbMol-v2) plus a model of solvation (32 atoms): 957 s on 32 vCPUs (Intel Xeon).", "convergence of saddles, with the descents to their ends, by B3LYP-D4 in C-PCM water, in PySCF, 14 runs (32 atoms): 323 to 1,952 s each on 8 vCPUs (AMD EPYC, Intel Xeon).", "relaxation of the lowest candidates by B3LYP-D4 in C-PCM water, in PySCF, 12 runs (32 atoms): 60 to 731 s each on 8 vCPUs (AMD EPYC, Intel Xeon).", "vibrations by B3LYP-D4 in C-PCM water, in PySCF, 19 runs (32 atoms): 535 to 1,090 s each on 32 vCPUs (AMD EPYC, Intel Xeon).", "def2-TZVPD single points in PySCF, in four functionals in SMD water, and in ωB97M-V also in C-PCM and a vacuum, 28 runs (3 to 32 atoms): 18 to 1,493 s each on 4 vCPUs (AMD EPYC, Intel Xeon).", "search by a learned potential (OrbMol-v2) plus a model of solvation, 3 runs (12 to 19 atoms): 99 to 310 s each on 16 vCPUs (AMD EPYC).", "relaxation of the lowest candidates by B3LYP-D4 in C-PCM water, in PySCF, 5 runs (3 to 19 atoms): 17 to 374 s each on 4 vCPUs (AMD EPYC).", "vibrations by B3LYP-D4 in C-PCM water, in PySCF (19 atoms): 221 s on 16 vCPUs (AMD EPYC).", "vibrations by B3LYP-D4 in C-PCM water, in PySCF, 4 runs (3 to 13 atoms): 7 to 191 s each on 4 vCPUs (AMD EPYC, Intel Xeon).", "search by a learned potential (OrbMol-v2) plus a model of solvation, 2 runs (3 to 10 atoms): 10 to 29 s each on 4 vCPUs (AMD EPYC)."]}